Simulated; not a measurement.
{"material": "amorphous SiO₂/largely crystalline HfO₂ with an oxide layer of 75% Sm and 25% Rb", "family": "dipole layers between amorphous silica and largely crystalline hafnia", "design": {"dopant": "Rb", "codopant": "Sm", "share": 75}, "added_cations_1e14_per_cm2": {"Rb": 1.81, "Sm": 5.44}, "method": "Learned potentials made this structure. NEP89 quenched the two films, and PET-MAD relaxed them, and then, with every mass set to 25 u, melted the middle of the stack at 5000 K, held it at 3200 K for 4.5 ps, cooled it to 1400 K in 9 ps and then to 100 K, and relaxed it. r²SCAN in our DFT code at 500 eV (PAW, Γ point, dipole correction) then relaxed it for up to 12 steps, towards 0.12 eV/Å. Atoms tagged 0 stayed where the potentials put them, and those tagged 2 moved as one body. The undoped stacks' and crystalline oxides' values were calculated beforehand in our DFT code, with the same PAW files. A threshold shift is the vacuum step of a blank, which is the same stack with a layer of HfO₂, less this stack's. The learned potential is poor for open 4f shells, so it melted Y in place of Sm, and only the DFT relaxation tells the two apart. There Sm is trivalent, with its 4f electrons held in the core, so their levels are left out of the gap.", "check_against_measurements": "This method missed its check: for six elements, differences between mean shifts were 0.32 V off, where 0.25 was allowed and predicting no change gives 0.44. That supports a large change's direction, and not its size. The other quantities are unchecked. No measured shift was compared for Rb. No measured shift was compared for Sm.", "limits": "There is no silicon channel, gate metal or fixed charge, and the layer was put at the interface by hand. The potentials have no explicit long-range electrostatics. PET-MAD's energies favour large dipoles more than r²SCAN's do, so it probably exaggerates differences between layers. The slab's free faces can set its gap. The melt's height is fixed by an assumed volume for each oxide, which the added thickness mostly repeats.", "note": "This is one small glass. Its step scatters from glass to glass by 0.6 to 1.2 V, depending on the layer, so only the mean of many is a prediction. A state's shares are as our DFT code divides it among the atoms, and another division would give other shares.", "caution": "Some of these results are doubtful; see the notes after them.", "zero_of_the_shifts": "The blank only adds HfO₂ to HfO₂, which should shift nothing, yet its vacuum step lies 0.26 ± 0.05 V from that of the stack with no layer, for an unknown cause. So the zero of these shifts is unsure by about that much, and those from the blank were mostly more negative than the measured ones.", "threshold_shift_of_all_cells_V": {"mean": -0.799, "standard_error": 0.088, "cells": 126, "mean_from_the_stack_with_no_layer": -0.53}, "r2SCAN": {"vacuum_step_hafnia_less_silica_eV": -0.661, "slab_gap_eV": 4.451, "highest_filled_state_shares": {"Si": 0.0, "O": 0.95, "Hf": 0.04, "Sm": 0.0, "Rb": 0.0}, "lowest_empty_state_shares": {"Si": 0.04, "O": 0.55, "Hf": 0.19, "Sm": 0.21, "Rb": 0.01}, "threshold_shift_V": -0.945, "largest_force_left_eV_per_angstrom": 0.117, "dopants": {"Rb": {"effective_coordination_number": 5.97, "oxygen_bond_angstrom": 3.008, "share_of_its_oxygens_on_Si": 1.0, "share_of_its_oxygens_on_Hf": 0.0}, "Sm": {"effective_coordination_number": 5.31, "oxygen_bond_angstrom": 2.302, "share_of_its_oxygens_on_Si": 0.59, "share_of_its_oxygens_on_Hf": 0.52}}, "Si_O_Si_bridges": 40, "oxygens_on_one_Si": 16, "O_O_bonds": 0}, "structure_from_the_learned_potentials": {"cell_angstrom": [10.5, 10.5, 30.0], "elements": "Si Si O O Si O O Si O Si Si Si O O O O Si Si O O O O Si O O O O O Si O Si O O O O O Si O Si O Si O O O O O O O O O Si O Si Si Si Si O Si O O O O O Si Si O O O O O O Si O Hf O Hf O O O O O O O O O Hf O Hf Hf O O O O O O Hf Hf O Hf Hf O O O O O O Hf Hf O Hf Hf Hf O O Hf O Hf O O Hf O Hf O O Hf Hf O Hf O O O O O O Hf O O O O Hf O Hf O O Sm O Rb O Sm Rb O O Sm O Sm O O O Sm Sm O O", "tags": "011000010001101000101101010110100101011010111000000101110001111011010101222121111121211212211212111121122221112122212222222212112221112211221111111111111111111111", "positions_angstrom": [[4.136, 7.156, 6.67], [6.38, 9.904, 15.618], [7.882, 2.916, 14.622], [8.192, 3.64, 8.988], [0.783, 10.255, 6.322], [3.46, 0.611, 9.354], [5.888, 6.121, 8.888], [4.334, 6.412, 12.109], [10.328, 5.417, 8.267], [1.398, 2.364, 6.815], [1.23, 7.497, 6.241], [9.895, 5.818, 13.848], [0.793, 6.31, 14.558], [1.045, 3.868, 6.391], [5.14, 2.399, 10.457], [9.166, 0.664, 9.187], [3.33, 0.616, 7.746], [4.938, 7.411, 9.285], [8.827, 5.362, 10.804], [4.761, 0.127, 7.207], [7.685, 0.291, 15.752], [9.78, 7.044, 12.615], [5.347, 4.935, 7.866], [4.019, 0.653, 12.134], [4.253, 4.158, 8.776], [6.619, 8.344, 15.769], [7.31, 9.97, 7.423], [0.881, 6.249, 10.467], [9.864, 6.528, 11.119], [4.71, 5.647, 6.551], [8.627, 3.797, 10.537], [0.608, 2.029, 8.196], [0.932, 1.259, 5.686], [0.871, 0.879, 10.802], [3.703, 7.352, 8.229], [2.846, 2.823, 10.813], [5.804, 9.42, 7.491], [9.124, 1.392, 12.827], [1.464, 1.484, 16.068], [8.168, 1.87, 7.041], [10.496, 1.558, 9.665], [9.794, 10.191, 6.918], [8.538, 5.976, 14.687], [6.456, 1.443, 12.848], [2.857, 6.746, 12.736], [0.265, 6.257, 5.798], [1.03, 7.616, 7.87], [5.348, 8.243, 6.423], [2.071, 10.156, 7.34], [5.714, 8.797, 8.995], [7.937, 3.423, 7.415], [10.032, 2.943, 10.486], [8.584, 0.428, 7.665], [3.81, 1.447, 10.708], [4.183, 3.746, 10.352], [2.394, 6.606, 14.331], [6.418, 3.913, 7.238], [10.377, 4.962, 6.704], [2.784, 7.264, 5.813], [4.504, 7.442, 10.825], [2.609, 8.043, 15.039], [7.721, 3.308, 11.767], [0.175, 1.0, 16.977], [0.256, 6.779, 9.035], [5.064, 0.928, 13.448], [5.526, 6.583, 13.15], [2.973, 2.084, 7.117], [9.566, 7.609, 9.851], [0.846, 8.879, 5.471], [10.243, 4.41, 13.13], [8.918, 4.305, 6.46], [7.834, 2.319, 13.114], [3.493, 0.257, 24.465], [10.113, 7.255, 23.002], [5.979, 2.006, 22.702], [8.34, 5.485, 20.347], [5.977, 5.505, 22.709], [4.54, 7.238, 20.834], [7.311, 0.325, 20.617], [7.269, 3.687, 20.602], [6.971, 1.929, 18.577], [9.872, 7.293, 20.884], [0.728, 9.003, 22.71], [7.031, 5.301, 18.706], [0.725, 5.506, 22.715], [0.521, 7.24, 19.247], [7.06, 9.13, 18.787], [2.2, 2.006, 24.094], [5.847, 0.204, 19.155], [8.741, 3.754, 24.47], [8.702, 2.011, 22.506], [4.439, 5.287, 18.973], [9.868, 0.389, 20.573], [3.455, 2.012, 22.51], [9.845, 8.919, 18.866], [10.112, 3.755, 22.999], [3.104, 1.967, 20.41], [1.513, 2.022, 19.057], [0.52, 3.824, 19.264], [8.42, 2.051, 20.302], [5.978, 9.004, 22.706], [5.129, 3.624, 17.0], [9.838, 3.758, 20.885], [3.453, 9.003, 22.513], [3.491, 3.755, 24.468], [8.699, 5.504, 22.514], [2.199, 5.504, 24.098], [3.224, 8.936, 20.408], [4.593, 0.252, 20.847], [8.396, 9.013, 20.33], [2.199, 9.004, 24.097], [0.653, 0.122, 18.964], [8.742, 0.258, 24.46], [8.74, 7.255, 24.472], [7.448, 9.004, 24.094], [7.386, 7.238, 20.525], [10.116, 0.256, 22.993], [6.3, 3.754, 24.52], [3.45, 5.504, 22.512], [7.45, 2.006, 24.09], [3.49, 7.254, 24.467], [4.866, 0.256, 22.996], [6.302, 0.257, 24.52], [1.05, 3.754, 24.526], [3.172, 5.501, 20.46], [7.448, 5.504, 24.097], [9.449, 2.638, 18.613], [5.807, 3.71, 19.078], [1.053, 0.256, 24.52], [1.05, 7.257, 24.529], [6.3, 7.256, 24.522], [2.041, 3.812, 20.672], [4.66, 6.909, 16.919], [2.014, 7.235, 20.599], [4.862, 3.755, 22.994], [8.702, 9.001, 22.512], [4.585, 3.603, 20.815], [1.798, 5.497, 18.64], [0.728, 2.007, 22.706], [4.863, 7.253, 22.996], [4.334, 1.818, 18.76], [4.209, 1.886, 16.553], [5.318, 0.044, 16.795], [9.81, 5.581, 18.93], [0.482, 2.434, 12.614], [2.35, 2.849, 16.558], [1.48, 9.348, 12.705], [2.654, 0.407, 16.451], [5.818, 7.209, 18.87], [7.719, 9.582, 11.541], [4.37, 4.938, 11.384], [3.294, 5.425, 14.923], [8.556, 1.994, 16.507], [1.846, 8.851, 18.544], [3.391, 5.068, 16.982], [4.424, 1.884, 14.566], [4.459, 9.099, 18.854], [1.073, 1.594, 14.531], [3.514, 8.857, 16.773], [6.411, 6.386, 15.064], [5.46, 10.035, 14.217], [2.06, 0.107, 20.487]]}, "structure_after_r2SCAN": {"cell_angstrom": [10.5, 10.5, 30.0], "elements": "Si Si O O Si O O Si O Si Si Si O O O O Si Si O O O O Si O O O O O Si O Si O O O O O Si O Si O Si O O O O O O O O O Si O Si Si Si Si O Si O O O O O Si Si O O O O O O Si O Hf O Hf O O O O O O O O O Hf O Hf Hf O O O O O O Hf Hf O Hf Hf O O O O O O Hf Hf O Hf Hf Hf O O Hf O Hf O O Hf O Hf O O Hf Hf O Hf O O O O O O Hf O O O O Hf O Hf O O Sm O Rb O Sm Rb O O Sm O Sm O O O Sm Sm O O", "tags": "011000010001101000101101010110100101011010111000000101110001111011010101222121111121211212211212111121122221112122212222222212112221112211221111111111111111111111", "positions_angstrom": [[4.136, 7.156, 6.67], [6.687, 9.52, 15.289], [7.912, 2.704, 14.508], [8.192, 3.64, 8.988], [0.783, 10.255, 6.322], [3.46, 0.611, 9.354], [5.888, 6.121, 8.888], [4.382, 6.289, 12.012], [10.328, 5.417, 8.267], [1.398, 2.364, 6.815], [1.23, 7.497, 6.241], [10.047, 5.663, 13.784], [0.929, 6.01, 14.569], [1.045, 3.868, 6.391], [5.283, 2.327, 10.312], [9.166, 0.664, 9.187], [3.33, 0.616, 7.746], [4.938, 7.411, 9.285], [8.865, 5.34, 10.811], [4.761, 0.127, 7.207], [8.1, -0.277, 15.252], [9.952, 6.966, 12.642], [5.347, 4.935, 7.866], [4.265, 0.446, 11.966], [4.253, 4.158, 8.776], [6.556, 7.969, 15.586], [7.31, 9.97, 7.423], [0.944, 6.187, 10.414], [9.97, 6.439, 11.142], [4.71, 5.647, 6.551], [8.7, 3.773, 10.516], [0.608, 2.029, 8.196], [0.932, 1.259, 5.686], [0.923, 0.801, 10.698], [3.703, 7.352, 8.229], [3.028, 2.728, 10.895], [5.804, 9.42, 7.491], [9.366, 1.376, 12.738], [1.786, 0.977, 15.802], [8.168, 1.87, 7.041], [10.509, 1.524, 9.632], [9.794, 10.191, 6.918], [8.717, 5.721, 14.641], [6.74, 1.166, 12.607], [2.832, 6.425, 12.505], [0.265, 6.257, 5.798], [1.03, 7.616, 7.87], [5.348, 8.243, 6.423], [2.071, 10.156, 7.34], [5.714, 8.797, 8.995], [7.937, 3.423, 7.415], [10.102, 2.929, 10.424], [8.584, 0.428, 7.665], [3.995, 1.365, 10.658], [4.311, 3.662, 10.314], [2.493, 6.232, 14.116], [6.418, 3.913, 7.238], [10.377, 4.962, 6.704], [2.784, 7.264, 5.813], [4.479, 7.401, 10.806], [2.821, 7.656, 14.761], [7.793, 3.247, 11.729], [0.537, 0.413, 16.7], [0.256, 6.779, 9.035], [5.356, 0.662, 13.229], [5.537, 6.5, 13.069], [2.973, 2.084, 7.117], [9.621, 7.584, 9.919], [0.846, 8.879, 5.471], [10.385, 4.356, 12.907], [8.918, 4.305, 6.46], [8.002, 2.176, 12.984], [3.824, -0.274, 24.139], [10.444, 6.724, 22.675], [6.31, 1.475, 22.375], [8.702, 4.959, 20.024], [6.308, 4.974, 22.382], [4.873, 6.729, 20.502], [7.642, -0.176, 20.334], [7.605, 3.168, 20.298], [7.336, 1.431, 18.267], [10.223, 6.756, 20.551], [1.058, 8.472, 22.383], [7.403, 4.745, 18.379], [1.056, 4.975, 22.389], [0.866, 6.723, 18.918], [7.45, 8.681, 18.46], [2.531, 1.475, 23.767], [6.211, -0.276, 18.872], [9.072, 3.223, 24.144], [9.033, 1.48, 22.18], [4.765, 4.764, 18.678], [10.199, -0.153, 20.27], [3.786, 1.482, 22.183], [10.196, 8.4, 18.548], [10.443, 3.224, 22.672], [3.442, 1.444, 20.111], [1.872, 1.486, 18.761], [0.871, 3.284, 18.973], [8.765, 1.535, 20.009], [6.308, 8.473, 22.38], [5.453, 3.178, 16.701], [10.173, 3.225, 20.569], [3.784, 8.472, 22.187], [3.822, 3.224, 24.142], [9.03, 4.973, 22.187], [2.53, 4.973, 23.772], [3.566, 8.425, 20.069], [4.928, -0.26, 20.529], [8.761, 8.516, 20.012], [2.53, 8.473, 23.77], [1.012, -0.423, 18.667], [9.072, -0.273, 24.134], [9.071, 6.724, 24.145], [7.779, 8.473, 23.768], [7.762, 6.724, 20.198], [10.447, -0.275, 22.667], [6.631, 3.223, 24.193], [3.781, 4.973, 22.185], [7.781, 1.475, 23.764], [3.821, 6.723, 24.14], [5.196, -0.275, 22.669], [6.633, -0.274, 24.193], [1.381, 3.223, 24.199], [3.494, 4.995, 20.154], [7.779, 4.973, 23.77], [9.822, 2.089, 18.322], [6.139, 3.208, 18.789], [1.384, -0.275, 24.193], [1.381, 6.726, 24.203], [6.631, 6.725, 24.196], [2.38, 3.288, 20.37], [4.956, 6.28, 16.557], [2.35, 6.73, 20.28], [5.193, 3.224, 22.668], [9.033, 8.47, 22.185], [4.924, 3.079, 20.509], [2.111, 4.98, 18.389], [1.059, 1.476, 22.38], [5.194, 6.722, 22.669], [4.692, 1.346, 18.464], [4.532, 1.453, 16.311], [5.779, -0.222, 16.5], [10.154, 5.043, 18.605], [0.835, 2.387, 12.486], [2.606, 2.355, 16.321], [1.796, 9.191, 12.57], [3.038, -0.049, 16.058], [6.195, 6.7, 18.539], [8.264, 9.495, 11.645], [4.61, 4.831, 11.319], [3.363, 4.961, 14.542], [8.825, 1.514, 16.242], [2.222, 8.351, 18.248], [3.572, 4.534, 16.672], [4.742, 1.634, 14.328], [4.836, 8.64, 18.523], [1.34, 1.186, 14.291], [4.065, 8.401, 16.347], [6.509, 5.822, 14.874], [5.707, 9.73, 13.94], [2.4, -0.416, 20.2]]}, "notes_on_the_results": {"known_limit": "Where our DFT code holds a lanthanide's 4f shell in the core, it uses pslibrary's PAW files with an added f projector. That projector was set by agreement with VASP, so a repeat in VASP isn't wholly independent. "}, "run_times": ["melt and quench of 2 cells with the learned potential PET-MAD, 64 runs (162 atoms): 2,104 to 6,999 s each on 4 vCPUs (AMD EPYC, Intel Xeon).", "r²SCAN relaxation in our DFT code, 127 runs (162 atoms): 196 to 1,359 s each on 16 vCPUs (AMD EPYC, Intel Xeon).", "HSE06 single point in our DFT code, 4 runs (162 atoms): 490 to 1,117 s each on 16 vCPUs (AMD EPYC, Intel Xeon)."]}